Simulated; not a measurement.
{"series": "on several surfaces: SnCl₄ binds at X–H and loses Cl as HCl", "what_changes": "the surface", "about": "These values are gathered from the members' own records, and the series may have further members that aren't given here. A pair of members is compared in the methods that have both. The methods disagree on it if two put it in opposite orders, each by more than any stated margin, and it's otherwise too close to tell if one is within that margin. Signs are counted likewise. A percentage is null where the mean size is within the margin. Agreement between methods doesn't show that they're right.", "quantities": [{"quantity": "the barrier from the lowest earlier minimum on the surface to the saddle, in eV"}, {"quantity": "the largest rise on the whole way from the reactants to the products, any desorption included, in eV", "methods_and_checks": ["Plane-wave PAW DFT on slabs in the DFT code, with no zero-point terms. A learned potential proposed the structures, r²SCAN+rVV10 converged them, and any other method is a single point on those. This sort of step missed our check against measurements. Against 4 measured apparent activation energies, of silanes with silica's OH and of water with Al–CH₃, with zero-point terms added, r²SCAN+rVV10 was off by 0.27 eV on average (31% of their mean size), and too low in 2. On the same structures the error was 0.26 eV (30%) in HSE06-D3(BJ), 0.28 eV (33%) in rev-vdW-DF2, 0.48 eV (56%) in RPBE. Of 5 differences over 0.3 eV between those cases, r²SCAN+rVV10 had the right sign in 3, and was off by 0.45 eV (55%) on average. One reference was measured in supercritical CO₂, and one is our slope through two measured rates. No barrier of a metal precursor, or on a nitride, was checked. As a rough test of energies, one molecule's ligand exchanges in r²SCAN+rVV10 released this share of a whole cycle's measured heat, which includes the film's condensation: 72% for Al₂O₃. RPBE has no dispersion term, so can put a state that dispersion binds, as it does a large adsorbed molecule, far too high. The methods' agreement is therefore also counted without it."], "members": [{"member": "hydroxylated bixbyite In₂O₃(111), with 3.4 bridging OH per nm²", "note": "Its own record lists a doubt.", "r²SCAN+rVV10": 1.51, "HSE06-D3(BJ)": 1.46, "rev-vdW-DF2": 1.34, "RPBE": 1.15, "ωB97M-V": 1.51}, {"member": "hydroxylated rutile SnO₂(110), with 4.7 terminal OH and 4.7 bridging OH per nm²", "note": "No saddle was found. Its own record lists a doubt. Its path starts with one bond already parted, for which no saddle was located.", "r²SCAN+rVV10": 1.22, "HSE06-D3(BJ)": 1.19, "rev-vdW-DF2": 0.92, "RPBE": 0.94, "ωB97M-V": 1.22}, {"member": "hydroxylated β-Ga₂O₃(010), with 5.8 terminal OH and 5.8 bridging OH per nm²", "note": "Its own record lists a doubt. Its largest rise ends at a product far above its lowest.", "r²SCAN+rVV10": 1.44, "HSE06-D3(BJ)": 1.42, "rev-vdW-DF2": 1.24, "RPBE": 1.3, "ωB97M-V": 1.38}], "agreement": {"margin": 0.03, "all methods but RPBE": {"on_each_member's_sign": {"agree": 3, "disagree": 0}, "on_each_pair's_order": {"agree": 3, "disagree": 0}}, "all methods": {"on_each_member's_sign": {"agree": 3, "disagree": 0}, "on_each_pair's_order": {"agree": 2, "disagree": 1}}, "HSE06-D3(BJ) against r²SCAN+rVV10": {"on_each_member's_sign": {"agree": 3, "disagree": 0}, "on_each_pair's_order": {"agree": 3, "disagree": 0}, "mean_difference": -0.0333, "mean_absolute_difference_as_percent_of_the_mean_size": 2.4, "mean_absolute_difference_in_changes_between_members_as_percent_of_their_mean_size": 10.3}, "rev-vdW-DF2 against r²SCAN+rVV10": {"on_each_member's_sign": {"agree": 3, "disagree": 0}, "on_each_pair's_order": {"agree": 3, "disagree": 0}, "mean_difference": -0.223, "mean_absolute_difference_as_percent_of_the_mean_size": 16.1, "mean_absolute_difference_in_changes_between_members_as_percent_of_their_mean_size": 44.8}, "ωB97M-V against r²SCAN+rVV10": {"on_each_member's_sign": {"agree": 3, "disagree": 0}, "on_each_pair's_order": {"agree": 3, "disagree": 0}, "mean_difference": -0.02, "mean_absolute_difference_as_percent_of_the_mean_size": 1.4, "mean_absolute_difference_in_changes_between_members_as_percent_of_their_mean_size": 20.7}, "RPBE against r²SCAN+rVV10": {"on_each_member's_sign": {"agree": 3, "disagree": 0}, "on_each_pair's_order": {"agree": 2, "disagree": 1}, "mean_difference": -0.26, "mean_absolute_difference_as_percent_of_the_mean_size": 18.7, "mean_absolute_difference_in_changes_between_members_as_percent_of_their_mean_size": 75.9}}}, {"quantity": "the saddle's energy from the gas, in eV"}, {"quantity": "the adsorption energy, in eV", "methods_and_checks": ["Plane-wave PAW DFT on slabs in the DFT code, with no zero-point terms. A learned potential proposed the structures, r²SCAN+rVV10 converged them, and any other method is a single point on those. This sort of step missed our check against measurements. Against 4 measured apparent activation energies, of silanes with silica's OH and of water with Al–CH₃, with zero-point terms added, r²SCAN+rVV10 was off by 0.27 eV on average (31% of their mean size), and too low in 2. On the same structures the error was 0.26 eV (30%) in HSE06-D3(BJ), 0.28 eV (33%) in rev-vdW-DF2, 0.48 eV (56%) in RPBE. Of 5 differences over 0.3 eV between those cases, r²SCAN+rVV10 had the right sign in 3, and was off by 0.45 eV (55%) on average. One reference was measured in supercritical CO₂, and one is our slope through two measured rates. No barrier of a metal precursor, or on a nitride, was checked. As a rough test of energies, one molecule's ligand exchanges in r²SCAN+rVV10 released this share of a whole cycle's measured heat, which includes the film's condensation: 72% for Al₂O₃. RPBE has no dispersion term, so can put a state that dispersion binds, as it does a large adsorbed molecule, far too high. The methods' agreement is therefore also counted without it."], "members": [{"member": "hydroxylated bixbyite In₂O₃(111), with 3.4 bridging OH per nm²", "note": "Its own record lists a doubt.", "r²SCAN+rVV10": -1.96, "HSE06-D3(BJ)": -2.06, "rev-vdW-DF2": -1.54, "RPBE": -0.17, "ωB97M-V": -1.92}, {"member": "hydroxylated rutile SnO₂(110), with 4.7 terminal OH and 4.7 bridging OH per nm²", "note": "Its own record lists a doubt. Its path starts with one bond already parted, for which no saddle was located.", "r²SCAN+rVV10": -1.06, "HSE06-D3(BJ)": -1.13, "rev-vdW-DF2": -0.62, "RPBE": 0.53, "ωB97M-V": -1.09}, {"member": "hydroxylated β-Ga₂O₃(010), with 5.8 terminal OH and 5.8 bridging OH per nm²", "note": "Its own record lists a doubt. Its largest rise ends at a product far above its lowest.", "r²SCAN+rVV10": -1.9, "HSE06-D3(BJ)": -1.88, "rev-vdW-DF2": -1.49, "RPBE": -0.19, "ωB97M-V": -1.81}], "agreement": {"margin": 0.03, "all methods but RPBE": {"on_each_member's_sign": {"agree": 3, "disagree": 0}, "on_each_pair's_order": {"agree": 3, "disagree": 0}}, "all methods": {"on_each_member's_sign": {"agree": 2, "disagree": 1}, "on_each_pair's_order": {"agree": 2, "disagree": 0, "too_close_to_tell": 1}}, "HSE06-D3(BJ) against r²SCAN+rVV10": {"on_each_member's_sign": {"agree": 3, "disagree": 0}, "on_each_pair's_order": {"agree": 3, "disagree": 0}, "mean_difference": -0.05, "mean_absolute_difference_as_percent_of_the_mean_size": 3.9, "mean_absolute_difference_in_changes_between_members_as_percent_of_their_mean_size": 13.3}, "rev-vdW-DF2 against r²SCAN+rVV10": {"on_each_member's_sign": {"agree": 3, "disagree": 0}, "on_each_pair's_order": {"agree": 3, "disagree": 0}, "mean_difference": 0.423, "mean_absolute_difference_as_percent_of_the_mean_size": 25.8, "mean_absolute_difference_in_changes_between_members_as_percent_of_their_mean_size": 3.3}, "ωB97M-V against r²SCAN+rVV10": {"on_each_member's_sign": {"agree": 3, "disagree": 0}, "on_each_pair's_order": {"agree": 3, "disagree": 0}, "mean_difference": 0.0333, "mean_absolute_difference_as_percent_of_the_mean_size": 3.3, "mean_absolute_difference_in_changes_between_members_as_percent_of_their_mean_size": 13.3}, "RPBE against r²SCAN+rVV10": {"on_each_member's_sign": {"agree": 2, "disagree": 1}, "on_each_pair's_order": {"agree": 2, "disagree": 0, "too_close_to_tell": 1}, "mean_difference": 1.7, "mean_absolute_difference_as_percent_of_the_mean_size": 103.5, "mean_absolute_difference_in_changes_between_members_as_percent_of_their_mean_size": 22.2}}}, {"quantity": "the reaction energy, in eV", "methods_and_checks": ["Plane-wave PAW DFT on slabs in the DFT code, with no zero-point terms. A learned potential proposed the structures, r²SCAN+rVV10 converged them, and any other method is a single point on those. This sort of step missed our check against measurements. Against 4 measured apparent activation energies, of silanes with silica's OH and of water with Al–CH₃, with zero-point terms added, r²SCAN+rVV10 was off by 0.27 eV on average (31% of their mean size), and too low in 2. On the same structures the error was 0.26 eV (30%) in HSE06-D3(BJ), 0.28 eV (33%) in rev-vdW-DF2, 0.48 eV (56%) in RPBE. Of 5 differences over 0.3 eV between those cases, r²SCAN+rVV10 had the right sign in 3, and was off by 0.45 eV (55%) on average. One reference was measured in supercritical CO₂, and one is our slope through two measured rates. No barrier of a metal precursor, or on a nitride, was checked. As a rough test of energies, one molecule's ligand exchanges in r²SCAN+rVV10 released this share of a whole cycle's measured heat, which includes the film's condensation: 72% for Al₂O₃. RPBE has no dispersion term, so can put a state that dispersion binds, as it does a large adsorbed molecule, far too high. The methods' agreement is therefore also counted without it."], "members": [{"member": "hydroxylated bixbyite In₂O₃(111), with 3.4 bridging OH per nm²", "note": "Its own record lists a doubt.", "r²SCAN+rVV10": -0.66, "HSE06-D3(BJ)": -0.83, "rev-vdW-DF2": -0.46, "RPBE": 0.26, "ωB97M-V": -0.62}, {"member": "hydroxylated rutile SnO₂(110), with 4.7 terminal OH and 4.7 bridging OH per nm²", "note": "Its own record lists a doubt.", "r²SCAN+rVV10": -0.06, "HSE06-D3(BJ)": -0.15, "rev-vdW-DF2": 0.15, "RPBE": 0.81, "ωB97M-V": -0.11}, {"member": "hydroxylated β-Ga₂O₃(010), with 5.8 terminal OH and 5.8 bridging OH per nm²", "note": "Its own record lists a doubt. Its largest rise ends at a product far above its lowest.", "r²SCAN+rVV10": -1.3, "HSE06-D3(BJ)": -1.25, "rev-vdW-DF2": -0.89, "RPBE": 0.28, "ωB97M-V": -1.34}], "agreement": {"margin": 0.03, "all methods but RPBE": {"on_each_member's_sign": {"agree": 2, "disagree": 1}, "on_each_pair's_order": {"agree": 3, "disagree": 0}}, "all methods": {"on_each_member's_sign": {"agree": 0, "disagree": 3}, "on_each_pair's_order": {"agree": 2, "disagree": 0, "too_close_to_tell": 1}}, "HSE06-D3(BJ) against r²SCAN+rVV10": {"on_each_member's_sign": {"agree": 3, "disagree": 0}, "on_each_pair's_order": {"agree": 3, "disagree": 0}, "mean_difference": -0.07, "mean_absolute_difference_as_percent_of_the_mean_size": 15.3, "mean_absolute_difference_in_changes_between_members_as_percent_of_their_mean_size": 17.7}, "rev-vdW-DF2 against r²SCAN+rVV10": {"on_each_member's_sign": {"agree": 2, "disagree": 1}, "on_each_pair's_order": {"agree": 3, "disagree": 0}, "mean_difference": 0.273, "mean_absolute_difference_as_percent_of_the_mean_size": 40.6, "mean_absolute_difference_in_changes_between_members_as_percent_of_their_mean_size": 16.9}, "ωB97M-V against r²SCAN+rVV10": {"on_each_member's_sign": {"agree": 3, "disagree": 0}, "on_each_pair's_order": {"agree": 3, "disagree": 0}, "mean_difference": -0.0167, "mean_absolute_difference_as_percent_of_the_mean_size": 6.4, "mean_absolute_difference_in_changes_between_members_as_percent_of_their_mean_size": 7.3}, "RPBE against r²SCAN+rVV10": {"on_each_member's_sign": {"agree": 0, "disagree": 3}, "on_each_pair's_order": {"agree": 2, "disagree": 0, "too_close_to_tell": 1}, "mean_difference": 1.12, "mean_absolute_difference_as_percent_of_the_mean_size": 166.8, "mean_absolute_difference_in_changes_between_members_as_percent_of_their_mean_size": 57.3}}}]}